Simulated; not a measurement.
{"material": "amorphous In₀.₈La₀.₂O₁.₅ on monolayer MoTe₂", "family": "amorphous insulators on monolayer channels", "design": {"channel": "MoTe2", "host": "In", "guest": "La", "share": 0.2, "nitrogen": 0}, "what": "one periodic stack of amorphous In₀.₈La₀.₂O₁.₅ and monolayer MoTe₂, with two interfaces", "formula": "In48La12Mo12H8O94Te24", "method": "A stack is periodic, with one perfect trigonal prismatic sheet of 12 formula units between the two faces of a film of the insulator. The film was melted and quenched alone by the learned potential PET-MAD, with every mass set to 25 u, and four hydrogens on each face, which extra anions balance (two H₂O in an oxide). Restraints kept it within 21 Å, the anions apart, and each hydrogen on an anion near its face. That potential, with D3's dispersion, laid the sheet on the film and set the stack's height. Then r²SCAN+rVV10 relaxed its atoms for up to about eight steps at Γ, and r²SCAN at one other k-point lined up the sheet and the film's middle by the potentials at their atoms. The insulator's edges are medians over 6 cells of the glass alone, which PET-MAD quenched and r²SCAN relaxed. They are from PBE0 with 1/ε∞ of exact exchange, in one snapshot of PET-MAD's zero-point and 300 K vibrations. The sheet is cut from the 2H crystal, as r²SCAN+rVV10 relaxes that. Its edges are the free sheet's in HSE06, each moved as spin–orbit coupling moves r²SCAN's. The code is our DFT code, but for the crystal, the spin–orbit shifts and the glass's ε∞, which are VASP's.", "check_against_measurements": {"summary": "This method failed its check, against 20 barriers for holes by photoemission on MoS₂ and WS₂ of one or more layers. A change of insulator was 1.31 eV off (root mean square), where 0.5 was allowed and predicting no change gives 1.28. The values were 1.0 eV off, and the worst, one each of TiO₂ and ZnO, 2.5 eV. Three changes of channel on silica were 0.95 eV off, against 0.57. Six conduction edges by internal photoemission were from 0.4 eV too low to 1.4 eV too high. These figures are from before hydrogen was tethered to the anions in the melt. The channel's gap, which the barrier for electrons subtracts, is unchecked, as are the density, the permittivity and the bonds.", "properties": {}}, "caveats": ["The barriers rest on the dipoles of the film's faces, which the potential and the assumed amount of hydrogen set, and the standard errors leave that out. The potential feels no long-range field, and nothing keeps a film unpolarised. So a stack's barriers are for the film's middle, between faces whose own can differ by 2 eV. An insulator that is grown on a sheet may meet it quite differently, and its screening of the sheet's gap isn't included.", "A stack has a gap if r²SCAN gives it over 0.3 eV at its one k-point. The others are averaged in, and the mean is unsound if they are the majority.", "By our own rule, a cell is partly crystallised if its cations' strongest Bragg peak is over half a perfect crystal's. Glassy ones have 0.15 to 0.4 of it, and some lie between.", "The hybrid's gaps of these glasses can miss those of real films by about 2 eV either way. Silica's is 9.9 eV against a measured 8.9 (Afanas'ev and Stesmans, 2000).", "The quick quench leaves defects in some films, such as molecules of water, or silicon with under four anions."], "this_stack": {"electron_barrier_ev": -0.044, "hole_barrier_ev": 1.851, "r2scan_gap_at_one_k_point_ev": 1.47}, "mean_of_all_stacks": {"electron_barrier_ev": 0.03, "hole_barrier_ev": 1.776, "percent_with_a_gap": 100.0}, "partly_crystallised": false, "strongest_bragg_peak_of_the_cations": 0.261, "closest_pair_across_without_hydrogen": {"atoms": "Te–O", "angstrom": 2.91}, "hydrogens_on_no_anion": 0, "oxygens_with_two_or_more_hydrogens": 1, "quench_ps": 15.6, "structure_from_learned_potential": {"lattice_angstrom": [[12.271, 0.0, 0.0], [-6.135, 10.627, 0.0], [0.0, 0.0, 26.381]], "sites_fractional": [["Mo", 0.1353, 0.6678, 0.0697], ["Te", 0.8045, 0.3364, 0.0011], ["Te", 0.801, 0.3353, 0.1386], ["Mo", 0.3007, 0.0004, 0.0678], ["Te", 0.9697, 0.6674, 0.0002], ["Te", 0.9688, 0.6693, 0.1369], ["Mo", 0.1355, 0.1692, 0.0684], ["Te", 0.8013, 0.8366, 0.9998], ["Te", 0.801, 0.8315, 0.1358], ["Mo", 0.3024, 0.501, 0.0691], ["Te", 0.965, 0.1699, 0.0036], ["Te", 0.9702, 0.1681, 0.1378], ["Mo", 0.4677, 0.8335, 0.0698], ["Te", 0.1341, 0.5, 0.0018], ["Te", 0.1375, 0.5025, 0.1387], ["Mo", 0.4674, 0.3345, 0.0676], ["Te", 0.1336, 0.0019, 0.0005], ["Te", 0.1341, 0.0011, 0.136], ["Mo", 0.6344, 0.6685, 0.0673], ["Te", 0.3007, 0.335, 0.9997], ["Te", 0.3024, 0.3341, 0.1368], ["Mo", 0.8012, 0.0008, 0.0703], ["Te", 0.4664, 0.6676, 0.0003], ["Te", 0.4699, 0.6679, 0.1369], ["Mo", 0.6374, 0.1709, 0.0686], ["Te", 0.3018, 0.8336, 0.0014], ["Te", 0.3019, 0.836, 0.1372], ["Mo", 0.8034, 0.5018, 0.0688], ["Te", 0.4691, 0.1679, 0.9997], ["Te", 0.4672, 0.1658, 0.1343], ["Mo", 0.9676, 0.8339, 0.0678], ["Te", 0.6359, 0.5011, 0.9999], ["Te", 0.6347, 0.5022, 0.135], ["Mo", 0.9678, 0.3363, 0.0713], ["Te", 0.6333, 0.0004, 0.003], ["Te", 0.6354, 0.0031, 0.1372], ["In", 0.6024, 0.8945, 0.5776], ["O", 0.6643, 0.9116, 0.6586], ["O", 0.9049, 0.4153, 0.7434], ["In", 0.4903, 0.2416, 0.3066], ["In", 0.3761, 0.3288, 0.5944], ["O", 0.3003, 0.7794, 0.3126], ["In", 0.3077, 0.7906, 0.391], ["O", 0.9834, 0.6628, 0.5912], ["In", 0.8264, 0.6014, 0.3314], ["O", 0.139, 0.6866, 0.7195], ["O", 0.762, 0.0595, 0.3394], ["O", 0.7537, 0.0194, 0.8876], ["O", 0.2618, 0.6859, 0.6321], ["In", 0.6123, 0.1626, 0.6048], ["O", 0.2592, 0.7924, 0.5364], ["O", 0.8358, 0.1666, 0.7074], ["In", 0.769, 0.1534, 0.5112], ["O", 0.298, 0.7022, 0.8905], ["O", 0.2044, 0.8561, 0.4326], ["O", 0.9606, 0.2768, 0.4998], ["In", 0.9979, 0.307, 0.7451], ["O", 0.769, 0.3613, 0.6404], ["O", 0.7575, 0.1625, 0.4329], ["O", 0.9269, 0.9361, 0.6576], ["O", 0.4784, 0.9697, 0.5837], ["O", 0.8383, 0.9482, 0.2425], ["In", 0.4046, 0.8061, 0.8242], ["O", 0.216, 0.2391, 0.5383], ["In", 0.5823, 0.3977, 0.7888], ["O", 0.4252, 0.5023, 0.4191], ["O", 0.9339, 0.0262, 0.5089], ["O", 0.4776, 0.312, 0.2355], ["O", 0.9337, 0.5345, 0.2856], ["O", 0.9764, 0.5612, 0.4913], ["O", 0.6698, 0.9864, 0.788], ["In", 0.4035, 0.1533, 0.6872], ["In", 0.5868, 0.9604, 0.7182], ["O", 0.5994, 0.8913, 0.2469], ["O", 0.5539, 0.8001, 0.3654], ["O", 0.4632, 0.9806, 0.4116], ["O", 0.0102, 0.439, 0.588], ["O", 0.4203, 0.0966, 0.4968], ["In", 0.4582, 0.7757, 0.2938], ["La", 0.7971, 0.8613, 0.3347], ["O", 0.3002, 0.2389, 0.6632], ["La", 0.5176, 0.5233, 0.2634], ["In", 0.7278, 0.2664, 0.7149], ["O", 0.8032, 0.8314, 0.7501], ["O", 0.9578, 0.0486, 0.8222], ["In", 0.046, 0.0033, 0.8872], ["In", 0.8071, 0.8422, 0.4898], ["In", 0.4284, 0.9266, 0.4954], ["O", 0.5673, 0.1047, 0.6835], ["In", 0.9653, 0.2099, 0.3076], ["O", 0.2587, 0.4472, 0.8859], ["O", 0.0511, 0.3436, 0.8222], ["O", 0.1125, 0.2202, 0.7424], ["In", 0.1666, 0.5332, 0.8508], ["In", 0.3571, 0.056, 0.8329], ["O", 0.2107, 0.591, 0.3818], ["In", 0.0521, 0.8683, 0.4066], ["O", 0.9506, 0.8025, 0.344], ["O", 0.2938, 0.6065, 0.7913], ["O", 0.4561, 0.6526, 0.7084], ["In", 0.5547, 0.444, 0.3935], ["In", 0.8223, 0.6662, 0.7498], ["O", 0.2271, 0.0972, 0.8609], ["O", 0.4016, 0.8522, 0.7443], ["In", 0.4645, 0.5881, 0.7813], ["In", 0.1137, 0.0531, 0.5179], ["La", 0.0841, 0.469, 0.4425], ["O", 0.5086, 0.7015, 0.5835], ["In", 0.8536, 0.4149, 0.8213], ["O", 0.4068, 0.277, 0.4351], ["O", 0.5732, 0.3237, 0.7162], ["O", 0.621, 0.5765, 0.7479], ["O", 0.4711, 0.4066, 0.5259], ["La", 0.2298, 0.247, 0.356], ["O", 0.6249, 0.6973, 0.486], ["La", 0.6429, 0.7081, 0.6696], ["O", 0.2654, 0.9591, 0.6661], ["In", 0.6158, 0.593, 0.5485], ["In", 0.6385, 0.982, 0.404], ["In", 0.3148, 0.3704, 0.4754], ["In", 0.2879, 0.8635, 0.6088], ["La", 0.7715, 0.3157, 0.3686], ["O", 0.2732, 0.43, 0.6081], ["O", 0.7113, 0.6636, 0.2895], ["O", 0.6206, 0.9595, 0.5007], ["O", 0.5518, 0.5113, 0.6219], ["In", 0.3453, 0.078, 0.4225], ["O", 0.3852, 0.7527, 0.4579], ["In", 0.6587, 0.113, 0.8386], ["O", 0.079, 0.1807, 0.9071], ["O", 0.6567, 0.41, 0.3315], ["In", 0.0408, 0.7442, 0.8373], ["O", 0.9419, 0.8153, 0.8749], ["In", 0.3135, 0.6047, 0.5743], ["O", 0.0054, 0.0851, 0.3475], ["O", 0.6147, 0.1763, 0.3021], ["O", 0.4758, 0.9906, 0.8572], ["In", 0.5525, 0.2953, 0.4984], ["O", 0.5009, 0.2529, 0.8491], ["In", 0.9313, 0.7979, 0.6101], ["In", 0.652, 0.4367, 0.6518], ["O", 0.4319, 0.3848, 0.327], ["O", 0.4193, 0.4102, 0.8053], ["O", 0.1538, 0.3426, 0.2955], ["O", 0.9369, 0.7733, 0.4716], ["O", 0.3309, 0.1166, 0.3465], ["O", 0.5013, 0.2498, 0.6138], ["O", 0.3748, 0.5923, 0.2718], ["O", 0.9748, 0.335, 0.3667], ["O", 0.7336, 0.5132, 0.5287], ["O", 0.8628, 0.1771, 0.2421], ["La", 0.7457, 0.858, 0.829], ["O", 0.0975, 0.9075, 0.5622], ["O", 0.666, 0.3733, 0.436], ["O", 0.7473, 0.0924, 0.5883], ["La", 0.9488, 0.1355, 0.4274], ["O", 0.1478, 0.0495, 0.4386], ["O", 0.9052, 0.5338, 0.3892], ["In", 0.0764, 0.7492, 0.5175], ["In", 0.2295, 0.8715, 0.7395], ["O", 0.0181, 0.8048, 0.7644], ["O", 0.8188, 0.2654, 0.872], ["O", 0.1376, 0.4492, 0.6987], ["O", 0.2347, 0.8499, 0.8229], ["O", 0.6768, 0.2582, 0.7913], ["In", 0.2854, 0.647, 0.7116], ["In", 0.1874, 0.3173, 0.6723], ["In", 0.6827, 0.0747, 0.2704], ["O", 0.2329, 0.4845, 0.5125], ["O", 0.8132, 0.6298, 0.6711], ["O", 0.7763, 0.5315, 0.8084], ["O", 0.0167, 0.5682, 0.8535], ["La", 0.218, 0.2732, 0.8281], ["O", 0.7805, 0.9171, 0.4208], ["O", 0.157, 0.3046, 0.4286], ["O", 0.0348, 0.2078, 0.6237], ["In", 0.8178, 0.5671, 0.4516], ["O", 0.6978, 0.2693, 0.5376], ["La", 0.1558, 0.5313, 0.3022], ["La", 0.0157, 0.9929, 0.7379], ["O", 0.7696, 0.7729, 0.5731], ["O", 0.7211, 0.6214, 0.3982], ["In", 0.5001, 0.6873, 0.432], ["In", 0.8649, 0.4583, 0.5551], ["In", 0.9346, 0.1873, 0.8712], ["O", 0.5323, 0.7364, 0.8327], ["In", 0.859, 0.0688, 0.6442], ["In", 0.0887, 0.3274, 0.5605], ["O", 0.3079, 0.0693, 0.7573], ["La", 0.0064, 0.5414, 0.6617], ["H", 0.8639, 0.0388, 0.237], ["H", 0.5245, 0.2934, 0.2113], ["H", 0.9043, 0.521, 0.2511], ["H", 0.7462, 0.9078, 0.2366], ["H", 0.2615, 0.7491, 0.9045], ["H", 0.7234, 0.0145, 0.9219], ["H", 0.4643, 0.2797, 0.8751], ["H", 0.3373, 0.5142, 0.8986]]}, "structure_after_r2scan": {"lattice_angstrom": [[12.271, 0.0, 0.0], [-6.135, 10.627, 0.0], [0.0, 0.0, 26.381]], "sites_fractional": [["Mo", 0.0712, 0.6783, 0.0636], ["Te", 0.7386, 0.3332, 0.9934], ["Te", 0.737, 0.3321, 0.135], ["Mo", 0.2509, 0.9969, 0.0624], ["Te", 0.9037, 0.6633, 0.9929], ["Te", 0.9044, 0.6653, 0.1346], ["Mo", 0.0736, 0.1817, 0.0645], ["Te", 0.7372, 0.8317, 0.9928], ["Te", 0.7353, 0.8294, 0.134], ["Mo", 0.2525, 0.4994, 0.0645], ["Te", 0.9058, 0.1693, 0.9962], ["Te", 0.9054, 0.1658, 0.135], ["Mo", 0.3912, 0.8193, 0.0632], ["Te", 0.0722, 0.4982, 0.0006], ["Te", 0.0732, 0.5005, 0.1282], ["Mo", 0.3899, 0.3173, 0.0645], ["Te", 0.069, 0.9988, 0.003], ["Te", 0.0709, 0.9975, 0.1265], ["Mo", 0.5696, 0.6789, 0.0629], ["Te", 0.2395, 0.3336, 0.9938], ["Te", 0.2391, 0.333, 0.1361], ["Mo", 0.7507, 0.9983, 0.0644], ["Te", 0.4028, 0.6645, 0.9926], ["Te", 0.4059, 0.668, 0.1344], ["Mo", 0.5709, 0.1793, 0.0638], ["Te", 0.2371, 0.8304, 0.9919], ["Te", 0.238, 0.8325, 0.1339], ["Mo", 0.7505, 0.4987, 0.0641], ["Te", 0.405, 0.1663, 0.9927], ["Te", 0.4006, 0.1607, 0.1339], ["Mo", 0.8888, 0.8158, 0.0634], ["Te", 0.5693, 0.497, 0.0006], ["Te", 0.5699, 0.5, 0.126], ["Mo", 0.8919, 0.3215, 0.0653], ["Te", 0.5718, 0.9999, 0.0011], ["Te", 0.5714, 1.0, 0.1272], ["In", 0.6139, 0.8967, 0.5775], ["O", 0.6806, 0.9176, 0.6576], ["O", 0.9141, 0.4148, 0.7427], ["In", 0.5129, 0.2453, 0.3033], ["In", 0.3893, 0.3317, 0.5958], ["O", 0.313, 0.77, 0.3163], ["In", 0.3221, 0.7764, 0.3949], ["O", 0.9992, 0.6614, 0.592], ["In", 0.8457, 0.6003, 0.3331], ["O", 0.1459, 0.6858, 0.7247], ["O", 0.7766, 0.0535, 0.3412], ["O", 0.7501, 0.0234, 0.8876], ["O", 0.2752, 0.6891, 0.6363], ["In", 0.6199, 0.1598, 0.6058], ["O", 0.2773, 0.7725, 0.5401], ["O", 0.8522, 0.165, 0.7116], ["In", 0.7784, 0.1567, 0.5112], ["O", 0.3074, 0.7298, 0.882], ["O", 0.1976, 0.8058, 0.4415], ["O", 0.9727, 0.269, 0.5023], ["In", 0.014, 0.3141, 0.7468], ["O", 0.7799, 0.3611, 0.6407], ["O", 0.7702, 0.162, 0.4329], ["O", 0.9341, 0.9316, 0.6597], ["O", 0.4862, 0.9682, 0.5841], ["O", 0.8586, 0.9479, 0.2445], ["In", 0.4479, 0.8205, 0.8237], ["O", 0.2342, 0.2363, 0.5398], ["In", 0.5916, 0.3934, 0.7881], ["O", 0.4437, 0.5016, 0.4193], ["O", 0.9703, 0.0195, 0.5077], ["O", 0.5192, 0.3201, 0.2308], ["O", 0.9471, 0.5193, 0.2904], ["O", 0.982, 0.546, 0.4948], ["O", 0.6462, 0.9661, 0.7921], ["In", 0.412, 0.1507, 0.6884], ["In", 0.5824, 0.9402, 0.7172], ["O", 0.614, 0.8891, 0.2469], ["O", 0.5705, 0.7995, 0.366], ["O", 0.4689, 0.9735, 0.413], ["O", 0.0242, 0.4373, 0.591], ["O", 0.4328, 0.0948, 0.4979], ["In", 0.4741, 0.7745, 0.2948], ["La", 0.8171, 0.8608, 0.3378], ["O", 0.3189, 0.248, 0.6662], ["La", 0.5398, 0.5262, 0.2628], ["In", 0.7388, 0.2598, 0.7149], ["O", 0.8036, 0.8276, 0.7553], ["O", 0.9597, 0.055, 0.8243], ["In", 0.0581, 0.0167, 0.8898], ["In", 0.8294, 0.8393, 0.4919], ["In", 0.4382, 0.9217, 0.4971], ["O", 0.5788, 0.0981, 0.6842], ["In", 0.9794, 0.2032, 0.3111], ["O", 0.2889, 0.4778, 0.8839], ["O", 0.0604, 0.3563, 0.8242], ["O", 0.1278, 0.2265, 0.7458], ["In", 0.1833, 0.5511, 0.8484], ["In", 0.3592, 0.0599, 0.8358], ["O", 0.2304, 0.5786, 0.3849], ["In", 0.072, 0.8512, 0.4094], ["O", 0.9713, 0.799, 0.346], ["O", 0.3157, 0.6061, 0.7897], ["O", 0.4954, 0.7047, 0.7144], ["In", 0.5709, 0.4423, 0.3928], ["In", 0.8294, 0.6666, 0.7492], ["O", 0.2395, 0.1155, 0.8646], ["O", 0.4007, 0.856, 0.7487], ["In", 0.4873, 0.5947, 0.7793], ["In", 0.1517, 0.051, 0.517], ["La", 0.0917, 0.4635, 0.4439], ["O", 0.5204, 0.7042, 0.5847], ["In", 0.8663, 0.4197, 0.8208], ["O", 0.4232, 0.2781, 0.4355], ["O", 0.5841, 0.3181, 0.7162], ["O", 0.6278, 0.5678, 0.7412], ["O", 0.4849, 0.4086, 0.5268], ["La", 0.2476, 0.2412, 0.3573], ["O", 0.6453, 0.6984, 0.4886], ["La", 0.6632, 0.7166, 0.6672], ["O", 0.2753, 0.9577, 0.6684], ["In", 0.6313, 0.5927, 0.5503], ["In", 0.6512, 0.9786, 0.4062], ["In", 0.3308, 0.3737, 0.4767], ["In", 0.293, 0.8633, 0.6091], ["La", 0.7897, 0.3158, 0.3685], ["O", 0.2863, 0.4339, 0.6088], ["O", 0.7309, 0.6658, 0.2915], ["O", 0.6335, 0.9631, 0.5009], ["O", 0.5649, 0.5134, 0.6233], ["In", 0.3771, 0.0878, 0.4206], ["O", 0.4127, 0.7535, 0.4598], ["In", 0.6611, 0.1174, 0.8398], ["O", 0.085, 0.1948, 0.9074], ["O", 0.6766, 0.4127, 0.3315], ["In", 0.0343, 0.7473, 0.8391], ["O", 0.9407, 0.828, 0.8745], ["In", 0.3227, 0.6119, 0.5736], ["O", 0.0208, 0.0796, 0.3516], ["O", 0.6329, 0.1746, 0.3041], ["O", 0.4794, 0.9949, 0.8586], ["In", 0.5657, 0.2973, 0.5001], ["O", 0.5147, 0.2553, 0.8501], ["In", 0.9535, 0.8011, 0.6106], ["In", 0.6639, 0.4381, 0.6543], ["O", 0.4491, 0.3814, 0.3246], ["O", 0.4357, 0.4157, 0.8054], ["O", 0.1687, 0.3336, 0.2978], ["O", 0.9529, 0.7651, 0.4745], ["O", 0.3564, 0.1192, 0.3447], ["O", 0.5103, 0.2478, 0.6148], ["O", 0.3941, 0.5912, 0.2723], ["O", 0.9904, 0.3304, 0.3698], ["O", 0.7435, 0.508, 0.5311], ["O", 0.8799, 0.1797, 0.2458], ["La", 0.7585, 0.8574, 0.8362], ["O", 0.1319, 0.9037, 0.5637], ["O", 0.6794, 0.3693, 0.4368], ["O", 0.7598, 0.0952, 0.5883], ["La", 0.9636, 0.1306, 0.4312], ["O", 0.1817, 0.0347, 0.4381], ["O", 0.9236, 0.5334, 0.3924], ["In", 0.0955, 0.7369, 0.5171], ["In", 0.2311, 0.8729, 0.7437], ["O", 0.0211, 0.8086, 0.7644], ["O", 0.8236, 0.2711, 0.8728], ["O", 0.157, 0.4557, 0.7014], ["O", 0.2243, 0.8637, 0.8286], ["O", 0.69, 0.2617, 0.7908], ["In", 0.3013, 0.6569, 0.7143], ["In", 0.2031, 0.3221, 0.6744], ["In", 0.6985, 0.0707, 0.2718], ["O", 0.2447, 0.4821, 0.5128], ["O", 0.8293, 0.6316, 0.6711], ["O", 0.785, 0.5346, 0.8086], ["O", 0.0265, 0.5766, 0.8516], ["La", 0.2338, 0.2916, 0.8307], ["O", 0.7913, 0.9129, 0.4243], ["O", 0.1723, 0.2945, 0.4304], ["O", 0.049, 0.2087, 0.6267], ["In", 0.8305, 0.5618, 0.4542], ["O", 0.7066, 0.2678, 0.5391], ["La", 0.174, 0.5232, 0.3047], ["La", 0.0159, 0.9966, 0.7411], ["O", 0.7895, 0.7732, 0.5748], ["O", 0.7378, 0.6197, 0.3999], ["In", 0.526, 0.6874, 0.4324], ["In", 0.8737, 0.4533, 0.5598], ["In", 0.9392, 0.1947, 0.8716], ["O", 0.5462, 0.7208, 0.8404], ["In", 0.8707, 0.0732, 0.645], ["In", 0.1043, 0.3266, 0.5624], ["O", 0.3173, 0.0733, 0.759], ["La", 0.0231, 0.5449, 0.6638], ["H", 0.8839, 0.0378, 0.239], ["H", 0.5871, 0.3198, 0.2124], ["H", 0.9136, 0.4952, 0.2566], ["H", 0.7668, 0.9064, 0.2379], ["H", 0.2692, 0.7828, 0.8781], ["H", 0.7146, 0.0153, 0.9211], ["H", 0.4849, 0.2862, 0.8774], ["H", 0.3749, 0.5483, 0.88]]}, "definitions": "The barrier for holes is the channel's valence edge less the insulator's, and that for electrons is the insulator's conduction edge less the channel's. By our own rule, the glass's valence edge passes over one filled level for every 20 anions, which in oxides usually puts it 0.2 to 0.7 eV under the highest, and with nitrogen can put it further. Its conduction edge passes over up to as many empty levels that are spread over fewer than ten atoms.", "run_times": ["r²SCAN and HSE06 on the channel in our DFT code, 2 runs (3 to 12 atoms): 17 to 235 s each on 16 vCPUs (AMD EPYC, Intel Xeon).", "melt, quench and vibrations of the glass with PET-MAD, 6 runs (110 atoms): 834 to 1,153 s each on 4 vCPUs (Intel Xeon).", "r²SCAN relaxation of the glass in our DFT code, 6 runs (110 atoms): 163 to 472 s each on 16 vCPUs (AMD EPYC, Intel Xeon).", "levels of the glass in our DFT code, once with HSE06 and twice with dielectric-dependent PBE0, 6 runs (110 atoms): 335 to 518 s each on 16 vCPUs (AMD EPYC).", "melt and quench of the film with PET-MAD, 16 runs (162 atoms): 1,438 to 3,337 s each on 4 vCPUs (AMD EPYC, Intel Xeon).", "relaxation of the sheet on the film with PET-MAD and D3, 16 runs (198 atoms): 345 to 1,039 s each on 4 vCPUs (AMD EPYC, Intel Xeon).", "r²SCAN+rVV10 relaxation of the stack in our DFT code, 16 runs (198 atoms): 108 to 291 s each on 16 vCPUs (AMD EPYC, Intel Xeon)."]}